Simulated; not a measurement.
{"formula": "Y2MgCu", "space_group": "Cmcm", "property": "plasma frequency and Fermi velocity", "method": {"name": "r²SCAN", "program": "The DFT code and BoltzTraP2 26.3.1", "known_error": "In our tests on 28 metals, its plasma frequencies missed the measured ones by 13% in the median and were mostly too high, most of all in the magnets Fe and FeSn, at 1.7 and 2.6 times the measured."}, "notes": ["BoltzTraP2 interpolated the bands from 490 irreducible k-points. The sums over the Fermi surface are at 300 K, without spin–orbit coupling. The plasma frequency is Drude's, unscreened. All electrons are taken to have one mean free path λ, which isn't calculated. Correlations that make electrons heavier are left out."], "caution": "The crystal's structure or ground state is in some doubt; see the notes after the results.", "structure": {"cell": {"a": 3.549, "b": 12.238, "c": 9.044}, "sites": [["Y", "8f", 0, 0.1339, 0.0608], ["Mg", "4c", 0, 0.43, 0.25], ["Cu", "4c", 0, 0.7603, 0.25]], "relaxed_in": "r²SCAN", "starting_structure": "a calculated one from the Alexandria database"}, "values": {"plasma_frequency_eV": 3.08, "rms_fermi_velocity_1e5_m_per_s": 3.37, "resistivity_times_mean_free_path_1e-16_ohm_m2": 18.9, "lowest_plasma_frequency_eV": 2.42, "highest_plasma_frequency_eV": 3.75, "resistivity_times_mean_free_path_along_best_axis_1e-16_ohm_m2": 13.3, "resistivity_times_mean_free_path_along_worst_axis_1e-16_ohm_m2": 29.3}, "ground_state": {"method": "r²SCAN", "program": "dft", "energy_above_hull_meV_per_atom": 80, "magnetic_order": "none"}, "notes_on_the_results": {"notes": ["The plasma frequency is 3.75 eV along a, 2.92 along c and 2.42 along b, with a root mean square of 3.08. On their own k-mesh, these sums have 0.78 states per eV and atom at the Fermi level.", "The resistivity times λ is 13.3 × 10⁻¹⁶ Ω m² along a, 20.1 along c and 29.3 along b, with a harmonic mean of 18.9.", "The remaining notes are on the crystal's structure and ground state.", "Another structure of this formula, one from Alexandria in space group P4/mmm, lies 56 meV per atom below the crystal."]}, "run_times": {"this_property": ["r²SCAN single point with band energies (8 atoms, 288 k-points, bands at 88 k-points): 33 s on 4 vCPUs (Intel Xeon).", "r²SCAN single point with band energies, 4 runs (8 atoms, 288 k-points): from 10 s (bands at 490 k-points) to 24 s (bands at 320 k-points) on 16 vCPUs (Intel Xeon), summing to 58 s.", "BoltzTraP2, band interpolation and Boltzmann transport, 3 runs (8 atoms, 6 bands): from 3 s (88 irreducible k-points) to 4 s (490 irreducible k-points) on 4 vCPUs (AMD EPYC), summing to 10 s.", "Together these used 18 vCPU-minutes."]}}